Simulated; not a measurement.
{"what": "the Si 2p and N 1s XPS lines at a defect", "defect": "a vacancy of N", "place": "1.4 Å into the amorphous Si₃N₄ from interface 2, the N face, (000-1), of Al₀.₂₅Ga₀.₇₅N under Si₃N₄", "stack": "Si₃N₄ on the polar faces of Al₀.₂₅Ga₀.₇₅N", "series": ["XPS lines: the N vacancy in a stack of Si₃N₄ on the polar faces of Al₀.₂₅Ga₀.₇₅N, by its depth at interface 2, the N face, (000-1), of Al₀.₂₅Ga₀.₇₅N under Si₃N₄"], "model": "The clean cell has 292 atoms and is 11.5 × 11.5 Å in the plane. It repeats 12 Å of Al₀.₂₅Ga₀.₇₅N and 11 Å of amorphous Si₃N₄, with no vacuum. In the plane the Al₀.₂₅Ga₀.₇₅N has r²SCAN's lattice constant of GaN (a = 3.184 Å). About a quarter of each plane's cations are Al, at random, but its band edges are an ordered alloy's. The film is one small network of about 3.0 g/cm³, which stands in for the glass. 10% of its atoms are H, which its band edges and permittivity leave out. Interface 1 has ten Ga–N and three Al–N bonds to the film. Interface 2 has seven N–Si bonds to the film, with three threefold N atoms left unbonded to it. Both faces' bonding was chosen by counting electrons, to fill every bond and to offset the crystal's polarisation. In r²SCAN the highest filled level, which lies mostly on N in the film, is 0.5 eV over the channel's valence edge. The cell has one twofold N atom, five fourfold N atoms and one fivefold Si atom. The cell has the bonds of a model of Si₃N₄ on the polar faces of GaN. That is one of 48 networks that were annealed by switching bonds under a model of springs, with 21 H atoms on chosen sorts of site. The learned potential PET-MAD relaxed the lowest, and r²SCAN chose among eight for a low energy, a clean gap, a small field in the channel and a usual density. The cell was aged until 47 anneals and pushes with PET-MAD proposed nothing that r²SCAN put 0.01 eV lower. r²SCAN then relaxed its atoms and its period. A real interface has many local structures, and this is only one.", "method": "XPS binding energies by ΔSCF in VASP 6.6.1, with plane waves to 420 eV and PAW potentials, in the screened hybrid HSE06, the meta-GGA r²SCAN and the GGA PBEsol, each self-consistent. A binding energy is the total energy with one core electron taken from one atom, less the ground state's, with the atoms held. The valence electrons relax about the hole. The hole is spherical and has no spin, and the other core electrons are frozen, so there are no multiplets, spin–orbit splittings, satellites or widths. The structures were relaxed beforehand in our DFT code's HSE06. The runs have the one k-point (¼, ¼, ¼). The electron leaves the cell, and the hole's periodic images are removed by this study's own solution of Komsa and Pasquarello's model, with the layers' calculated optical permittivities. That leaves a lone hole at its nearest interface, with the thick layer on each side going on for ever, and with any layer of under 8.5 Å between them as it is. No layer has free carriers. The defect has the lowest form that a search found near its site, from starts that were built by rule or proposed by learned potentials. It's named as it was built, and its bonds show what it became. Only a few of the added and near atoms have a hole. Most near ones were picked for a bond to an added atom or for the largest change of their potential in our DFT code, so they aren't typical. Each charge has the spin that a search for lower electronic states found in our DFT code, and keeps it with the hole. Of the charges that stayed at the defect, those given are up to three that HSE06 has lowest as the Fermi level crosses the gap of Al₀.₂₅Ga₀.₇₅N, with the one at its top, and the neutral one of a bare O vacancy. None under −4 was tried, and those over +4 only for some impurities and added protons. The defect's own images are removed by that model too, with static permittivities, and its cell is lined up with the clean stack at the far atoms. The PAW files are Al_GW, Ga_d, H, N and Si_GW. VASP's warning from BRMIX comes once, as a charged cell's run starts from neutral atoms' densities, and is harmless there. Where mixing didn't settle, a run went on by direct minimisation, and any error from FEXCP is that first try's.", "known_errors": "Against measurements, this study's HSE06 values (r²SCAN's at metals) were off on average by 0.32 eV (28.4%) in 55 shifts of atoms at interfaces or defects (with the right sign in 50 of the 51 of 0.3 eV or more), 0.33 eV (12.1%) in 16 shifts between layers (with the right sign in 16 of the 16 of 0.3 eV or more) and 0.42 eV (42% of a typical shift of 1 eV) in 38 lines counted from another element's or from a metal's Fermi level. Our marks are 25% with nine right signs in ten for each of the first two groups, and 0.5 eV for the third. By those, the first misses. Without GeO₂'s values, whose miss led us to change Ge's PAW file, the first group was 0.29 eV (26.6%) off, and the first misses. 49 more measured values have no calculated one. A measured peak's assignment to a bonding is itself often inferred, and some were measured on another shell, as Ga's and Ge's 3d. Of the shifts in the first two groups, Si's 36 were 0.20 eV (10.8%) off. As a test of the frozen core, HSE06's shifts between gas molecules were set against all-electron ΔSCF in PySCF: Si 2p was, on average over 5 shifts, 0.26 eV (12%) too large; N 1s was, on average over 5 shifts, 0.07 eV (2%) off. In r²SCAN, a cell of twice the area moved six shifts in three clean stacks by up to 0.04 eV (4% of a shift of 1 eV), and a 4 × 4 mesh of k-points by up to 0.01. A shift between two layers includes this model's interface dipole. Its error can only be judged from the band offsets, which have the functional's own error too. In our DFT code's HSE06 its barrier for holes from Al₀.₂₅Ga₀.₇₅N into amorphous Si₃N₄, at its (0001) face, is 0.83 eV (19% of the latter layer's calculated gap) under one laboratory's measurement. Over this study's defects the size checks average 0.02, 0.03 and 0.07 eV at charges 0, ±1 and ±2 (about 9, 3 and 6% of the initial-state changes), though far-reaching forms have none. At ±3 and ±4, where few have one, the correction for the defect's images averages 0.4 eV (25%). No higher charge has one, so those are the least sure. ", "notes": ["With the defect in charge +1, Si188 lies 1.4 Å from its own site in the clean stack.", "In charge −1, N7 lies between the defect and its periodic image. "], "conventions": "A shift is positive where the binding energy is higher, and counts from a layer's mean line in the clean stack: Si 2p from that of the amorphous Si₃N₄ and N 1s from that of the Al₀.₂₅Ga₀.₇₅N. A mean line is that of the layer's regular inner atoms, with their mean initial state and the mean screening of up to three of them. A shift's initial-state part is that of the core's Kohn–Sham level in the ground state, and its final-state part is the rest, which comes from how the hole is screened. Each binding energy is calculated as a difference from the same line in a gas, and put on an absolute scale by the measured Si 2p at 107.3 eV in SiH₄ (as given in Ozaki, arXiv:1607.05544, 2016) and N 1s at 405.56 eV in NH₃ (as given in Huang, J. Chem. Theory Comput., 20, 7990, 2024). A shift uses no measured value. The valence edge of Al₀.₂₅Ga₀.₇₅N is its bulk's, at the layer's middle in the clean stack, in each functional's own bands, and a crystal's includes spin–orbit coupling. Its distance from this cell's last filled level is our DFT code's, with r²SCAN's for PBEsol. A measurement from the Fermi level is higher by that level's height over the edge. An IAO charge is an atom's charge in our DFT code's intrinsic atomic orbitals, in HSE06, without the hole. Atoms keep their numbers in the clean stack. A depth counts from the plane that divides two layers, which an interface's own atoms can lie on either side of. Interface 1 is the metal face, (0001), of Al₀.₂₅Ga₀.₇₅N under Si₃N₄. Interface 2 is the N face, (000-1), of Al₀.₂₅Ga₀.₇₅N under Si₃N₄. Added atoms follow the last. A change is an atom's binding energy with the defect, less its own in the clean stack. Places in Å count from the defect's centre, with z across the layers. A size check is what a cell of twice the area, relaxed again, would add to a line's initial-state part, going by the potential at that atom in our DFT code's HSE06. The values don't include it.", "mean_lines_of_the_clean_stack": [{"line": "N 1s", "layer": "Al₀.₂₅Ga₀.₇₅N", "inner_atoms": 45, "of_which_a_hole_counts_in_the_mean": 1, "shift_eV": "the zero", "N 1s binding energy from the valence edge of Al₀.₂₅Ga₀.₇₅N, eV": {"HSE06": 395.01, "r²SCAN": 395.48, "PBEsol": 395.91}, "standard_deviation_of_their_initial_state_shifts_in_PBEsol_eV": 0.23, "slope_of_the_layer's_initial_state_shifts_along_z_in_PBEsol_eV_per_nm": -0.14, "part of the line that is screening by the other layers, in the continuum model, eV": 0.01}, {"line": "Si 2p", "layer": "amorphous Si₃N₄", "inner_atoms": 28, "of_which_a_hole_counts_in_the_mean": 3, "shift_eV": "the zero", "Si 2p binding energy from the valence edge of Al₀.₂₅Ga₀.₇₅N, eV": {"HSE06": 99.85, "r²SCAN": 100.35, "PBEsol": 100.45}, "standard_deviation_of_their_initial_state_shifts_in_PBEsol_eV": 0.46, "slope_of_the_layer's_initial_state_shifts_along_z_in_PBEsol_eV_per_nm": 0.28, "part of the line that is screening by the other layers, in the continuum model, eV": -0.02}, {"line": "N 1s", "layer": "amorphous Si₃N₄", "inner_atoms": 38, "of_which_a_hole_counts_in_the_mean": 3, "shift_eV": {"HSE06": 0.16, "r²SCAN": 0.19, "PBEsol": 0.14}, "N 1s binding energy from the valence edge of Al₀.₂₅Ga₀.₇₅N, eV": {"HSE06": 395.16, "r²SCAN": 395.67, "PBEsol": 396.05}, "standard_deviation_of_their_initial_state_shifts_in_PBEsol_eV": 0.32, "slope_of_the_layer's_initial_state_shifts_along_z_in_PBEsol_eV_per_nm": 0.28, "part of the line that is screening by the other layers, in the continuum model, eV": -0.02}], "the_same_atoms_in_the_clean_stack": [{"atom": "Si188", "place": "0.9 Å into the amorphous Si₃N₄ from interface 2", "bonds_angstrom": {"N249": 1.703, "N4": 1.727, "N259": 1.758, "N274": 1.827}, "iao_charge": 1.49, "Si 2p shift, eV": {"HSE06": 0.08, "r²SCAN": 0.08, "PBEsol": 0.07}, "parts_of_PBEsol's_shift_eV": {"initial_state": 0.13, "final_state": -0.06}}, {"atom": "N7", "place": "0.8 Å into the Al₀.₂₅Ga₀.₇₅N from interface 2", "bonds_angstrom": {"Ga19": 1.872, "Ga20": 1.877, "Ga25": 1.88}, "bond_angles_degrees": [108, 113, 114], "iao_charge": -0.92, "N 1s shift, eV": {"HSE06": -0.77, "r²SCAN": -0.73, "PBEsol": -0.69}, "parts_of_PBEsol's_shift_eV": {"initial_state": -0.53, "final_state": -0.16}}, {"atom": "Si192", "place": "0.9 Å into the amorphous Si₃N₄ from interface 2", "bonds_angstrom": {"N254": 1.692, "N2": 1.726, "N274": 1.745, "N244": 1.84}, "iao_charge": 1.42, "Si 2p shift, eV": {"HSE06": -0.07, "r²SCAN": -0.08, "PBEsol": -0.06}, "parts_of_PBEsol's_shift_eV": {"initial_state": 0.0, "final_state": -0.06}}], "with_the_defect": [{"charge": "+1", "net_spin_moment_mu_B": 0, "Fermi levels at which our DFT code's HSE06 has it lowest of the charges that stayed at the defect, in eV over the valence edge of Al₀.₂₅Ga₀.₇₅N where that layer comes nearest, in a gap of 3.72 eV": [0.0, 3.2], "place": "1.4 Å into the amorphous Si₃N₄ from interface 2", "new_bonds_angstrom": {"N7–Si188": 1.92, "Si187–Si226": 2.35, "Si192–N251": 1.76}, "broken_bonds_angstrom": {"Si226–N251": 3.36}, "atoms_with_a_hole": [{"atom": "Si188", "which": "3.2 Å from the defect's centre", "place": "0.4 Å into the amorphous Si₃N₄ from interface 2", "bonds_angstrom": {"N249": 1.67, "N259": 1.695, "N4": 1.752, "N7": 1.915}, "iao_charge": 1.48, "Si 2p shift, eV": {"HSE06": 0.3, "r²SCAN": 0.27, "PBEsol": 0.25}, "parts_of_PBEsol's_shift_eV": {"initial_state": 0.38, "final_state": -0.13}, "change_eV": {"HSE06": 0.21, "r²SCAN": 0.19, "PBEsol": 0.18}, "parts_of_PBEsol's_change_eV": {"initial_state": 0.25, "final_state": -0.07}, "size_check_eV": 0.01}, {"atom": "N7", "which": "5.1 Å from the defect's centre", "place": "0.6 Å into the Al₀.₂₅Ga₀.₇₅N from interface 2", "bonds_angstrom": {"Si188": 1.915, "Ga20": 1.968, "Ga19": 1.98, "Ga25": 2.121}, "iao_charge": -0.89, "N 1s shift, eV": {"HSE06": 1.03, "r²SCAN": 1.01, "PBEsol": 0.94}, "parts_of_PBEsol's_shift_eV": {"initial_state": 1.16, "final_state": -0.22}, "change_eV": {"HSE06": 1.8, "r²SCAN": 1.73, "PBEsol": 1.63}, "parts_of_PBEsol's_change_eV": {"initial_state": 1.7, "final_state": -0.07}, "size_check_eV": 0.05}, {"atom": "Si192", "which": "1.9 Å from the defect's centre", "place": "1.0 Å into the amorphous Si₃N₄ from interface 2", "bonds_angstrom": {"N254": 1.72, "N251": 1.763, "N2": 1.769, "N244": 1.773}, "iao_charge": 1.44, "Si 2p shift, eV": {"HSE06": 0.35, "r²SCAN": 0.33, "PBEsol": 0.34}, "parts_of_PBEsol's_shift_eV": {"initial_state": 0.43, "final_state": -0.09}, "change_eV": {"HSE06": 0.42, "r²SCAN": 0.42, "PBEsol": 0.4}, "parts_of_PBEsol's_change_eV": {"initial_state": 0.43, "final_state": -0.03}, "size_check_eV": -0.09}], "near_atoms_angstrom": {"N251": [-1.62, -0.78, -0.27], "Si192": [-1.68, 0.86], "Si187": [-0.91, -0.95, -1.86], "N254": [-0.95, 2.3, -0.23], "N258": [-0.29, 0.64, -2.47], "N2": [-1.28, 0.92, 2.09], "N292": [0.5, -1.99, -1.92], "N249": [2.61, -1.42, 0.01], "Si190": [-0.53, 2.28, -1.92], "N4": [2.02, 0.19, 2.28], "Si220": [2.12, -1.54, -1.64], "Ga18": [0.61, 1.54, 2.66], "N1": [-2.07, 2.36], "Si188": [3.1, -0.13, 0.94], "N250": [2.25, -0.03, -2.39], "Al16": [-1.61, -0.83, 2.77], "N259": [3.13, 1.26, -0.03], "N7": [4.65, -0.42, 2.04]}, "PBEsol's initial-state changes of the near atoms' lines, with no hole, eV": {"N251 1s": 0.03, "Si192 2p": 0.43, "Si187 2p": -0.11, "N254 1s": 0.63, "N258 1s": 0.4, "N2 1s": 0.42, "N292 1s": 0.28, "N249 1s": 0.57, "Si190 2p": 0.24, "N4 1s": 0.23, "Si220 2p": 0.47, "Ga18 2p": 0.44, "N1 1s": 0.34, "Si188 2p": 0.25, "N250 1s": 0.44, "Al16 2p": 0.28, "N259 1s": 0.2}}, {"charge": "−1", "net_spin_moment_mu_B": 0, "Fermi levels at which our DFT code's HSE06 has it lowest of the charges that stayed at the defect, in eV over the valence edge of Al₀.₂₅Ga₀.₇₅N where that layer comes nearest, in a gap of 3.72 eV": [3.21, 3.72], "place": "1.4 Å into the amorphous Si₃N₄ from interface 2", "new_bonds_angstrom": {"Si187–Si192": 2.38, "Si188–Si192": 2.41}, "broken_bonds_angstrom": {"Si192–N244": 3.37}, "atoms_with_a_hole": [{"atom": "Si188", "which": "2.0 Å from the defect's centre", "place": "0.7 Å into the amorphous Si₃N₄ from interface 2", "bonds_angstrom": {"N259": 1.711, "N4": 1.728, "N249": 1.736, "Si192": 2.411}, "iao_charge": 1.15, "Si 2p shift, eV": {"HSE06": -1.37, "r²SCAN": -1.39, "PBEsol": -1.27}, "parts_of_PBEsol's_shift_eV": {"initial_state": -0.97, "final_state": -0.3}, "change_eV": {"HSE06": -1.46, "r²SCAN": -1.47, "PBEsol": -1.34}, "parts_of_PBEsol's_change_eV": {"initial_state": -1.09, "final_state": -0.25}, "size_check_eV": 0.07}, {"atom": "N7", "which": "5.6 Å from the defect's centre", "place": "0.8 Å into the Al₀.₂₅Ga₀.₇₅N from interface 2", "bonds_angstrom": {"Ga20": 1.86, "Ga19": 1.863, "Ga25": 1.873}, "bond_angles_degrees": [110, 113, 115], "iao_charge": -0.92, "parts_of_PBEsol's_shift_eV": {"initial_state": -0.92, "final_state": -0.13}, "change_eV": {"HSE06": -0.4}, "parts_of_PBEsol's_change_eV": {"final_state": 0.03}, "size_check_eV": 0.16}, {"atom": "Si192", "which": "1.0 Å from the defect's centre", "place": "1.0 Å into the amorphous Si₃N₄ from interface 2", "bonds_angstrom": {"N254": 1.74, "N2": 1.783, "Si187": 2.38, "Si188": 2.411}, "iao_charge": 0.71, "Si 2p shift, eV": {"HSE06": -1.54, "r²SCAN": -1.6, "PBEsol": -1.42}, "parts_of_PBEsol's_shift_eV": {"initial_state": -0.92, "final_state": -0.5}, "change_eV": {"HSE06": -1.47, "r²SCAN": -1.52, "PBEsol": -1.36}, "parts_of_PBEsol's_change_eV": {"initial_state": -0.92, "final_state": -0.44}, "size_check_eV": 0.0}], "near_atoms_angstrom": {"Si192": [-0.44, 0.85, 0.43], "Si187": [-0.81, -0.63, -1.4], "Si188": [1.89, 0.27, 0.65], "N2": [-1.02, 0.92, 2.11], "N254": [-0.85, 2.4, -0.26], "N249": [2.32, -1.29, 0.03], "N258": [-0.4, 0.73, -2.53], "N292": [0.33, -1.89, -1.88], "Si220": [1.99, -1.51, -1.64], "N1": [-0.24, -2.08, 2.28], "N251": [-2.35, -1.41, -1.47], "Si190": [-0.59, 2.36, -1.97], "N4": [2.04, 0.22, 2.37], "Al16": [-1.51, -0.85, 2.66], "N250": [2.12, 0.03, -2.36], "N259": [2.95, 1.4, -0.08], "Ga18": [0.72, 1.57, 2.91], "N7": [5.09, -0.52, 2.21]}, "PBEsol's initial-state changes of the near atoms' lines, with no hole, eV": {"Si192 2p": -0.92, "Si187 2p": -0.68, "Si188 2p": -1.09, "N2 1s": -0.2, "N254 1s": -0.22, "N249 1s": -0.12, "N258 1s": -0.27, "N292 1s": -0.25, "Si220 2p": -0.22, "N1 1s": -0.07, "N251 1s": -0.77, "Si190 2p": -0.6, "N4 1s": -0.52, "Al16 2p": -0.37, "N250 1s": -0.19, "N259 1s": -0.58, "Ga18 2p": -0.31}}], "agreement_of_the_functionals_on_the_changes": {"margin": 0.1, "all methods": {"on_each_atom's_sign": {"agree": 6, "disagree": 0}, "on_each_pair's_order": {"agree": 14, "disagree": 0, "too_close_to_tell": 1}}, "r²SCAN against HSE06": {"on_each_atom's_sign": {"agree": 6, "disagree": 0}, "on_each_pair's_order": {"agree": 14, "disagree": 0, "too_close_to_tell": 1}, "mean_difference": -0.0233, "mean_absolute_difference_as_percent_of_the_mean_size": 2.8, "mean_absolute_difference_in_changes_between_atoms_as_percent_of_their_mean_size": 2.5}, "PBEsol against HSE06": {"on_each_atom's_sign": {"agree": 6, "disagree": 0}, "on_each_pair's_order": {"agree": 14, "disagree": 0, "too_close_to_tell": 1}, "mean_difference": 0.00833, "mean_absolute_difference_as_percent_of_the_mean_size": 8.5, "mean_absolute_difference_in_changes_between_atoms_as_percent_of_their_mean_size": 8.5}}, "median minutes for one hole on 32 CPUs, with each functional starting from the last one's orbitals": {"PBEsol": 5.2, "r²SCAN": 5.5, "HSE06": 42.7}, "run_times": ["single points of the ground state in VASP, in PBEsol, then r²SCAN, then HSE06, 3 runs (291 to 292 atoms): 3,664 to 4,527 s each on 32 vCPUs (AMD EPYC).", "single points with a core hole in VASP, in PBEsol, then r²SCAN, then HSE06, 16 runs (291 to 292 atoms): 1,507 to 4,777 s each on 32 vCPUs (AMD EPYC, Intel Xeon)."]}